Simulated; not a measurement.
{"formula": "RbNaPbCl6", "space_group": "P312", "property": "band gap", "method": {"name": "HSE06, without phonons or spin–orbit coupling, but for the values that name the coupling", "program": "dft", "known_error": "In our tests on 150 semiconductors to which it gave 1 to 4 eV, HSE06 missed the measured gap by 0.3 eV on average, and was up to about 1 eV too narrow in ionic ones."}, "notes": ["The change that spin–orbit coupling makes to the gap is from HSE06 made self-consistent with it."], "values": {"band_gap_eV": 2.99, "gap_type": "indirect", "valence_top_at": "M", "conduction_bottom_at": "Γ", "least_direct_gap_eV": 3.07, "least_direct_gap_at": "Γ", "band_gap_with_spin_orbit_eV": 3.01, "least_direct_gap_with_spin_orbit_eV": 3.06}, "structure": {"cell": {"a": 6.946, "c": 6.886}, "sites": [["Rb", "1a", 0, 0, 0], ["Na", "1d", "1/3", "2/3", 0.5], ["Pb", "1f", "2/3", "1/3", 0.5], ["Cl", "6l", 0.3819, 0.0235, 0.7153]], "relaxed_in": "r²SCAN+rVV10", "starting_structure": "a calculated one from the Alexandria database"}, "ground_state": {"method": "r²SCAN+rVV10", "program": "dft", "energy_above_hull_meV_per_atom": 54, "band_gap_eV": 2.12, "band_gap_with_spin_orbit_eV": 2.14, "magnetic_order": "none"}, "run_times": {"this_property": ["HSE06 single point with band energies, 2 runs (9 atoms, bands at 2 k-points): 10 s (3×3×3 k-mesh) and 17 s (4×4×4 k-mesh) on 16 vCPUs (AMD EPYC).", "HSE06+SOC single point with band energies (9 atoms, 3×3×3 k-mesh, bands at 2 k-points): 80 s on 16 vCPUs (AMD EPYC).", "Together these used 29 vCPU-minutes."]}}